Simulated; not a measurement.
{"formula": "MgCo4Ga5", "space_group": "P4/mmm", "property": "magnetocrystalline anisotropy and orbital moments", "method": {"name": "r²SCAN with spin–orbit coupling, in the projected form, by second variation, summed by tetrahedra", "program": "dft", "known_error": "On 20 ferromagnetic metals in our tests, given their measured structures and orders, it had the measured easy direction for 16 and the anisotropy constant within a factor of two for 10, but another order can reverse its sign. r²SCAN has no unique form for spins that can tilt. On 60 random magnets with small cells, in the DFT code but with smearing, older PAW data and coarser k-meshes, the spin–orbit part in its multicollinear form, which we trust less, differed from the projected form's by a median of 21%, and had the other sign for 6. In the projected form, second variation came within 10% of self-consistent runs for 56 of the 58 of those that had both."}, "notes": ["The anisotropy is for 0 K, and includes the dipolar energy. We haven't tested the orbital moments against measurements.", "The remaining notes are on the crystal's structure and ground state.", "r²SCAN puts the magnetic metals Cr, Fe and Co too low in energy beside many of their compounds, so one that has been made can seem unstable, most of all where that element is among its competing phases.", "r²SCAN can give a metal moments that are too large, or that the real one lacks, and can choose the wrong order."], "caution": "The crystal's structure or ground state is in some doubt; see the notes after the results.", "values": {"anisotropy_constant_MJ_per_m3": -0.21, "anisotropy_energy_meV_per_magnetic_atom": -0.042, "easy_plane_at_right_angles_to": "c", "direction_is_clear_of_the_k_point_error": true, "orbital_moments_μB": {"spins along c": {"Co1": 0.032, "Co2": 0.025}, "spins along a": {"Co1": 0.048, "Co2": 0.029}}}, "structure": {"cell": {"a": 2.876, "c": 15.613}, "sites": [["Mg", "1a", 0, 0, 0], ["Co", "2g", 0, 0, 0.2292], ["Co", "2g", 0, 0, 0.4102], ["Ga", "1d", 0.5, 0.5, 0.5], ["Ga", "2h", 0.5, 0.5, 0.1371], ["Ga", "2h", 0.5, 0.5, 0.319]], "relaxed_in": "r²SCAN", "starting_structure": "a calculated one from the Alexandria database"}, "ground_state": {"method": "r²SCAN", "program": "dft", "energy_above_hull_meV_per_atom": 61, "magnetic_order": "antiferromagnetic", "kind_of_order_is_decided_in_this_method": false}, "notes_on_the_results": {"notes": ["In the calculated order, spins are opposed in all of the Co2–Co2 pairs at 2.81 Å and in all of the Co1–Co2 pairs at 2.83 Å. An element's sites are numbered as they come in the structure. The real crystal's pattern can be another.", "Spin–orbit coupling is added to the collinear state by second variation. In r²SCAN the spin moments within atomic spheres are Co1 ±0.95, Co2 ±0.69 μB.", "The spins lie in the plane at right angles to c. Along c they cost 0.042 meV per magnetic atom more, so K = −0.210 MJ/m³, to within about 0.006 from the k-points and how they are summed.", "In meV per magnetic atom, the energy along a less that along c is made of −0.0319 from spin–orbit coupling in second variation with smearing, −0.0024 from removing the smearing and −0.0081 from the dipolar fields between the atoms (without a sample's shape). Half the change in each element's spin–orbit energy is Mg +0.0000, Co −0.0385, Ga +0.0056. That splits what two elements cause together equally between them, and would add up to the first part if second order were exact.", "Orbital moments are means over a site's atoms, projected on orthogonalised (Löwdin) atomic orbitals, in second variation, and positive where parallel to the atom's spin.", "The dipolar part is summed over the spin density of the run without spin–orbit coupling. It leaves out each atom's field on itself, taking an atom to be all the points that lie nearest to it. With touching spheres as the atoms, it would be −0.0076 meV per magnetic atom, in place of −0.0081.", "In its projected form, r²SCAN sees the spin density only along the direction that is being tested, so a tilt of the spins away from that direction has no exchange field.", "The finest k-mesh has 1,296 points. The directions' energies are summed on it by tetrahedra, which have no smearing but converge more slowly with the k-mesh. The density, the spin and orbital moments and the elements' shares have a Gaussian smearing of 0.1 eV. The PAW data and the cutoff, of 561 eV, are the defaults of the DFT code.", "The remaining notes are on the crystal's structure and ground state.", "The magnetic order is undecided, since the lowest states are too close to rank with confidence."]}, "run_times": {"this_property": ["r²SCAN single point (20 atoms, 162 k-points, spin-polarised): 34 s on 8 vCPUs (Intel Xeon).", "NumPy and SciPy, dipolar sum over the spin density: 11 s on 8 vCPUs (Intel Xeon).", "r²SCAN single point with force-theorem magnetic anisotropy, continued from the converged state, 2 runs (20 atoms, 162 k-points, spin-polarised): 2.5 min and 8.2 min (1,296-point k-mesh for the non-self-consistent bands) on 8 vCPUs (Intel Xeon).", "Together these used 91 vCPU-minutes."]}}